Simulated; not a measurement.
{"series": "F, at the dangling bond that H114 leaves in a stack of HfO₂/SiO₂ on Si(001), and in stacks of the same bonding, by the high-κ layer's share of Zr", "what_changes": "the high-κ layer's share of Zr", "about": "These values are gathered from the members' own records, and the series may have further members that aren't given here. A pair of members is compared in the methods that have both. The methods disagree on it if two put it in opposite orders, each by more than any stated margin, and it's otherwise too close to tell if one is within that margin. Signs are counted likewise. A percentage is null where the mean size is within the margin. Agreement between methods doesn't show that they're right.", "quantities": [{"quantity": "the binding energy against the free atoms or radicals, in eV, with the Fermi level at mid-gap in the material that each member names", "methods_and_checks": [{"for": ["0%: a dangling bond on Si, backed by two Si and one O, with Si"], "about": "Plane-wave PAW DFT, with waves that fade out about a cutoff of 510 eV and end at 561, the one k-point (¼, ¼, ¼) and 0.01 eV of Gaussian smearing. The meta-GGA r²SCAN and the screened hybrid HSE06 each relaxed all the atoms, at a fixed lattice. The learned potential PET-MAD proposed the forms. Each defect is in its lowest held charge, and a group such as OH is whole unless a note says otherwise. A layer's band edges are calculated apart, in the same functional on a k-mesh, and lined up by the potential at its inner atoms. They are the bulk material's, and lack a thin layer's confinement, though a monolayer's are those of the lone sheet. A crystal's have r²SCAN's shift from spin–orbit coupling, which nothing else has, and a glass's lie in the tails of its bands. Against 10 measured activation energies of H₂'s reaction with dangling bonds and of the H's loss, with zero-point terms, HSE06 was 0.35 eV off on average (16% of their size). That missed our marks, but beat predicting no change between like cases. The others' mean misses were: HISS 0.36 eV (17%), r²SCAN 0.39 eV (18%). At the Si and Ge of a channel, its barriers counted from H₂ in the gas were on average 0.33 eV too low (21%), and its energies to free an H atom 0.48 eV too high (18%). Some of the measured barriers count from H₂ dissolved in the oxide, which could move that first error by 0.1 eV (6%) either way. Those are all in Si, SiGe, SiC or SiO₂, and no other material's, passivant's or step's energy was checked. r²SCAN's anharmonic X–H stretches were on average 2.6% from 12 measured ones, some of them on free surfaces. That failed our check, as it did no better between like cases than predicting no change. Against 10 measured levels of dangling bonds at Si and SiC under SiO₂, HSE06 was 0.58 eV off on average (28% of the gap). That failed our check, as it did no better between like cases than predicting no change. On Si its +1/0 levels were on average 0.31 eV too low (28%), and its 0/−1 levels 0.13 eV too high (12%). On SiC those of a C adatom over a second-layer C, which may not be the measured centre, were 2.01 eV too high (62%). Against 46 measured levels of main-group defects in bulk crystals, placed in the middle of such stacks' channels, HSE06 gave a value for 43, and was 0.13 eV off on average (7% of the gap). That missed our marks, but beat predicting no change between like cases. Against 24 measured levels of transition metals placed likewise, HSE06 was 0.18 eV off on average (13% of the gap). That passed our check. Against 9 measured levels in insulators, which are less surely assigned, HSE06 gave a value for 7, and was 0.54 eV off on average (8% of the insulator's calculated gap), mostly too low. That missed our marks, but beat predicting no change between like cases. Against 36 measured valence offsets at insulators, HSE06 was 0.73 eV off on average (36% of their size), mostly too low. That missed our marks, but beat predicting no change between like cases. HSE06's isotropic hyperfine couplings were a median of 22% from 9 measured ones. That missed our marks, but beat predicting no change between like cases. For HfO₂/SiO₂ on Si(001), the HSE06 barrier for holes from Si into amorphous SiO₂, as a mean over its interfaces, is 0.61 eV (14%) under the median of 4 laboratories' measurements. For HfO₂/SiO₂ on Si(001), the HSE06 barrier for holes from amorphous HfO₂ into amorphous SiO₂, as a mean over its interfaces, is 0.54 eV (53%) under the median of 2 laboratories' measurements. For HfO₂/SiO₂ on Si(001), the HSE06 barrier for electrons from the valence edge of Si into amorphous SiO₂, as a mean over its interfaces, is 0.63 eV (15%) under the median of 2 laboratories' measurements. "}, {"for": ["48%: a dangling bond on Si, backed by two Si and one O, with Si"], "about": "Plane-wave PAW DFT, with waves that fade out about a cutoff of 510 eV and end at 561, the one k-point (¼, ¼, ¼) and 0.01 eV of Gaussian smearing. The meta-GGA r²SCAN and the screened hybrid HSE06 each relaxed all the atoms, at a fixed lattice. The learned potential PET-MAD proposed the forms. Each defect is in its lowest held charge, and a group such as OH is whole unless a note says otherwise. A layer's band edges are calculated apart, in the same functional on a k-mesh, and lined up by the potential at its inner atoms. They are the bulk material's, and lack a thin layer's confinement, though a monolayer's are those of the lone sheet. A crystal's have r²SCAN's shift from spin–orbit coupling, which nothing else has, and a glass's lie in the tails of its bands. Against 10 measured activation energies of H₂'s reaction with dangling bonds and of the H's loss, with zero-point terms, HSE06 was 0.35 eV off on average (16% of their size). That missed our marks, but beat predicting no change between like cases. The others' mean misses were: HISS 0.36 eV (17%), r²SCAN 0.39 eV (18%). At the Si and Ge of a channel, its barriers counted from H₂ in the gas were on average 0.33 eV too low (21%), and its energies to free an H atom 0.48 eV too high (18%). Some of the measured barriers count from H₂ dissolved in the oxide, which could move that first error by 0.1 eV (6%) either way. Those are all in Si, SiGe, SiC or SiO₂, and no other material's, passivant's or step's energy was checked. r²SCAN's anharmonic X–H stretches were on average 2.6% from 12 measured ones, some of them on free surfaces. That failed our check, as it did no better between like cases than predicting no change. Against 10 measured levels of dangling bonds at Si and SiC under SiO₂, HSE06 was 0.58 eV off on average (28% of the gap). That failed our check, as it did no better between like cases than predicting no change. On Si its +1/0 levels were on average 0.31 eV too low (28%), and its 0/−1 levels 0.13 eV too high (12%). On SiC those of a C adatom over a second-layer C, which may not be the measured centre, were 2.01 eV too high (62%). Against 46 measured levels of main-group defects in bulk crystals, placed in the middle of such stacks' channels, HSE06 gave a value for 43, and was 0.13 eV off on average (7% of the gap). That missed our marks, but beat predicting no change between like cases. Against 24 measured levels of transition metals placed likewise, HSE06 was 0.18 eV off on average (13% of the gap). That passed our check. Against 9 measured levels in insulators, which are less surely assigned, HSE06 gave a value for 7, and was 0.54 eV off on average (8% of the insulator's calculated gap), mostly too low. That missed our marks, but beat predicting no change between like cases. Against 36 measured valence offsets at insulators, HSE06 was 0.73 eV off on average (36% of their size), mostly too low. That missed our marks, but beat predicting no change between like cases. HSE06's isotropic hyperfine couplings were a median of 22% from 9 measured ones. That missed our marks, but beat predicting no change between like cases. For Hf₀.₅Zr₀.₅O₂/SiO₂ on Si(001), the HSE06 barrier for holes from Si into amorphous SiO₂, as a mean over its interfaces, is 0.60 eV (13%) under the median of 4 laboratories' measurements. For Hf₀.₅Zr₀.₅O₂/SiO₂ on Si(001), the HSE06 barrier for electrons from the valence edge of Si into amorphous SiO₂, as a mean over its interfaces, is 0.63 eV (15%) under the median of 2 laboratories' measurements. "}], "members": [{"member": "0%: a dangling bond on Si, backed by two Si and one O, with Si", "note": "The stack was built round an H atom at this site, so a larger passivant may have less room than one that was there as the insulator grew.", "HSE06": 6.23, "HISS": 6.35, "r²SCAN": 6.36}, {"member": "48%: a dangling bond on Si, backed by two Si and one O, with Si", "note": "The stack was built round an H atom at this site, so a larger passivant may have less room than one that was there as the insulator grew.", "HSE06": 6.23, "HISS": 6.35, "r²SCAN": 6.36}], "agreement": {"margin": 0.05, "all methods": {"on_each_member's_sign": {"agree": 2, "disagree": 0}, "on_each_pair's_order": {"agree": 0, "disagree": 0, "too_close_to_tell": 1}}, "HISS against HSE06": {"on_each_member's_sign": {"agree": 2, "disagree": 0}, "on_each_pair's_order": {"agree": 0, "disagree": 0, "too_close_to_tell": 1}, "mean_difference": 0.12, "mean_absolute_difference_as_percent_of_the_mean_size": 1.9, "mean_absolute_difference_in_changes_between_members_as_percent_of_their_mean_size": null}, "r²SCAN against HSE06": {"on_each_member's_sign": {"agree": 2, "disagree": 0}, "on_each_pair's_order": {"agree": 0, "disagree": 0, "too_close_to_tell": 1}, "mean_difference": 0.13, "mean_absolute_difference_as_percent_of_the_mean_size": 2.1, "mean_absolute_difference_in_changes_between_members_as_percent_of_their_mean_size": null}}}, {"quantity": "the energy that passivation takes up, in eV, with atoms exchanged with their elements and the Fermi level at mid-gap in the material that each member names", "methods_and_checks": [{"for": ["0%: a dangling bond on Si, backed by two Si and one O, with Si"], "about": "Plane-wave PAW DFT, with waves that fade out about a cutoff of 510 eV and end at 561, the one k-point (¼, ¼, ¼) and 0.01 eV of Gaussian smearing. The meta-GGA r²SCAN and the screened hybrid HSE06 each relaxed all the atoms, at a fixed lattice. The learned potential PET-MAD proposed the forms. Each defect is in its lowest held charge, and a group such as OH is whole unless a note says otherwise. A layer's band edges are calculated apart, in the same functional on a k-mesh, and lined up by the potential at its inner atoms. They are the bulk material's, and lack a thin layer's confinement, though a monolayer's are those of the lone sheet. A crystal's have r²SCAN's shift from spin–orbit coupling, which nothing else has, and a glass's lie in the tails of its bands. Against 10 measured activation energies of H₂'s reaction with dangling bonds and of the H's loss, with zero-point terms, HSE06 was 0.35 eV off on average (16% of their size). That missed our marks, but beat predicting no change between like cases. The others' mean misses were: HISS 0.36 eV (17%), r²SCAN 0.39 eV (18%). At the Si and Ge of a channel, its barriers counted from H₂ in the gas were on average 0.33 eV too low (21%), and its energies to free an H atom 0.48 eV too high (18%). Some of the measured barriers count from H₂ dissolved in the oxide, which could move that first error by 0.1 eV (6%) either way. Those are all in Si, SiGe, SiC or SiO₂, and no other material's, passivant's or step's energy was checked. r²SCAN's anharmonic X–H stretches were on average 2.6% from 12 measured ones, some of them on free surfaces. That failed our check, as it did no better between like cases than predicting no change. Against 10 measured levels of dangling bonds at Si and SiC under SiO₂, HSE06 was 0.58 eV off on average (28% of the gap). That failed our check, as it did no better between like cases than predicting no change. On Si its +1/0 levels were on average 0.31 eV too low (28%), and its 0/−1 levels 0.13 eV too high (12%). On SiC those of a C adatom over a second-layer C, which may not be the measured centre, were 2.01 eV too high (62%). Against 46 measured levels of main-group defects in bulk crystals, placed in the middle of such stacks' channels, HSE06 gave a value for 43, and was 0.13 eV off on average (7% of the gap). That missed our marks, but beat predicting no change between like cases. Against 24 measured levels of transition metals placed likewise, HSE06 was 0.18 eV off on average (13% of the gap). That passed our check. Against 9 measured levels in insulators, which are less surely assigned, HSE06 gave a value for 7, and was 0.54 eV off on average (8% of the insulator's calculated gap), mostly too low. That missed our marks, but beat predicting no change between like cases. Against 36 measured valence offsets at insulators, HSE06 was 0.73 eV off on average (36% of their size), mostly too low. That missed our marks, but beat predicting no change between like cases. HSE06's isotropic hyperfine couplings were a median of 22% from 9 measured ones. That missed our marks, but beat predicting no change between like cases. For HfO₂/SiO₂ on Si(001), the HSE06 barrier for holes from Si into amorphous SiO₂, as a mean over its interfaces, is 0.61 eV (14%) under the median of 4 laboratories' measurements. For HfO₂/SiO₂ on Si(001), the HSE06 barrier for holes from amorphous HfO₂ into amorphous SiO₂, as a mean over its interfaces, is 0.54 eV (53%) under the median of 2 laboratories' measurements. For HfO₂/SiO₂ on Si(001), the HSE06 barrier for electrons from the valence edge of Si into amorphous SiO₂, as a mean over its interfaces, is 0.63 eV (15%) under the median of 2 laboratories' measurements. "}, {"for": ["48%: a dangling bond on Si, backed by two Si and one O, with Si"], "about": "Plane-wave PAW DFT, with waves that fade out about a cutoff of 510 eV and end at 561, the one k-point (¼, ¼, ¼) and 0.01 eV of Gaussian smearing. The meta-GGA r²SCAN and the screened hybrid HSE06 each relaxed all the atoms, at a fixed lattice. The learned potential PET-MAD proposed the forms. Each defect is in its lowest held charge, and a group such as OH is whole unless a note says otherwise. A layer's band edges are calculated apart, in the same functional on a k-mesh, and lined up by the potential at its inner atoms. They are the bulk material's, and lack a thin layer's confinement, though a monolayer's are those of the lone sheet. A crystal's have r²SCAN's shift from spin–orbit coupling, which nothing else has, and a glass's lie in the tails of its bands. Against 10 measured activation energies of H₂'s reaction with dangling bonds and of the H's loss, with zero-point terms, HSE06 was 0.35 eV off on average (16% of their size). That missed our marks, but beat predicting no change between like cases. The others' mean misses were: HISS 0.36 eV (17%), r²SCAN 0.39 eV (18%). At the Si and Ge of a channel, its barriers counted from H₂ in the gas were on average 0.33 eV too low (21%), and its energies to free an H atom 0.48 eV too high (18%). Some of the measured barriers count from H₂ dissolved in the oxide, which could move that first error by 0.1 eV (6%) either way. Those are all in Si, SiGe, SiC or SiO₂, and no other material's, passivant's or step's energy was checked. r²SCAN's anharmonic X–H stretches were on average 2.6% from 12 measured ones, some of them on free surfaces. That failed our check, as it did no better between like cases than predicting no change. Against 10 measured levels of dangling bonds at Si and SiC under SiO₂, HSE06 was 0.58 eV off on average (28% of the gap). That failed our check, as it did no better between like cases than predicting no change. On Si its +1/0 levels were on average 0.31 eV too low (28%), and its 0/−1 levels 0.13 eV too high (12%). On SiC those of a C adatom over a second-layer C, which may not be the measured centre, were 2.01 eV too high (62%). Against 46 measured levels of main-group defects in bulk crystals, placed in the middle of such stacks' channels, HSE06 gave a value for 43, and was 0.13 eV off on average (7% of the gap). That missed our marks, but beat predicting no change between like cases. Against 24 measured levels of transition metals placed likewise, HSE06 was 0.18 eV off on average (13% of the gap). That passed our check. Against 9 measured levels in insulators, which are less surely assigned, HSE06 gave a value for 7, and was 0.54 eV off on average (8% of the insulator's calculated gap), mostly too low. That missed our marks, but beat predicting no change between like cases. Against 36 measured valence offsets at insulators, HSE06 was 0.73 eV off on average (36% of their size), mostly too low. That missed our marks, but beat predicting no change between like cases. HSE06's isotropic hyperfine couplings were a median of 22% from 9 measured ones. That missed our marks, but beat predicting no change between like cases. For Hf₀.₅Zr₀.₅O₂/SiO₂ on Si(001), the HSE06 barrier for holes from Si into amorphous SiO₂, as a mean over its interfaces, is 0.60 eV (13%) under the median of 4 laboratories' measurements. For Hf₀.₅Zr₀.₅O₂/SiO₂ on Si(001), the HSE06 barrier for electrons from the valence edge of Si into amorphous SiO₂, as a mean over its interfaces, is 0.63 eV (15%) under the median of 2 laboratories' measurements. "}], "members": [{"member": "0%: a dangling bond on Si, backed by two Si and one O, with Si", "note": "The stack was built round an H atom at this site, so a larger passivant may have less room than one that was there as the insulator grew.", "HSE06": -5.45, "HISS": -5.7, "r²SCAN": -5.5}, {"member": "48%: a dangling bond on Si, backed by two Si and one O, with Si", "note": "The stack was built round an H atom at this site, so a larger passivant may have less room than one that was there as the insulator grew.", "HSE06": -5.45, "HISS": -5.7, "r²SCAN": -5.5}], "agreement": {"margin": 0.05, "all methods": {"on_each_member's_sign": {"agree": 2, "disagree": 0}, "on_each_pair's_order": {"agree": 0, "disagree": 0, "too_close_to_tell": 1}}, "HISS against HSE06": {"on_each_member's_sign": {"agree": 2, "disagree": 0}, "on_each_pair's_order": {"agree": 0, "disagree": 0, "too_close_to_tell": 1}, "mean_difference": -0.25, "mean_absolute_difference_as_percent_of_the_mean_size": 4.6, "mean_absolute_difference_in_changes_between_members_as_percent_of_their_mean_size": null}, "r²SCAN against HSE06": {"on_each_member's_sign": {"agree": 2, "disagree": 0}, "on_each_pair's_order": {"agree": 0, "disagree": 0, "too_close_to_tell": 1}, "mean_difference": -0.05, "mean_absolute_difference_as_percent_of_the_mean_size": 0.9, "mean_absolute_difference_in_changes_between_members_as_percent_of_their_mean_size": null}}}]}